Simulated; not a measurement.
{"step": "CH2CH2CCCHCHC* → CHCH2CCCHCHC* + H*", "face": "Ir(211)", "about": "Part of a network of reactions for the thermal atomic layer deposition of Ir on itself. The slab was cut from the crystal at rev-vdW-DF2's lattice (a = 3.859 Å), and is 8.5 Å thick, with its lowest 50% of atoms held. It has (111) terraces three atoms wide, between (100) steps. In rev-vdW-DF2's tests of this slab with Cl, CO and an adatom, a finer k-mesh than the energies' moved an energy of adsorption by up to 0.008 eV (0.4%), a wider cell (where the site was the same) by 0.009 eV (0.5%), and more held layers by 0.02 eV (1.2%), where the percentages are of those energies' mean size.", "method": "Plane-wave PAW DFT in our DFT code. rev-vdW-DF2 made the structures and vibrations, from starts that learned potentials proposed, and r²SCAN+rVV10, optB88-vdW and RPBE are single points on those structures. optB88-vdW is close kin to rev-vdW-DF2, so their agreement shows little, and RPBE has no dispersion, so it binds large fragments too weakly. A star marks what is adsorbed. Each fragment is alone in its cell on a clean face, where a film that grows is crowded and rough. Energies are electronic, with no zero-point energy unless they say so. The slab is Ir72, with its lowest 36 atoms held, in a cell of 1.09 nm² by 25 Å, with a dipole correction. Its k-mesh is 2×2 shifted for structures and 3×3 shifted for energies, which are extrapolated from a Gaussian smearing of 0.2 eV. Each energy had a search for lower electronic states. rev-vdW-DF2's also tested for a magnet, and the other methods have spin only where it found one. Wavenumbers are with the slab held still, so by the reduced mass the stretch of a bond to one of its atoms is too low, by up to about half where that atom is much the lighter. Reactants and products are each at their lowest found, and apart, from runs that aren't among those timed here. Atoms count as bonded within 1.22 times the sum of their covalent radii plus 0.1 Å, and hollows of different stacking aren't told apart.", "search": "The learned potential PET-MAD began 18 scans and 40 guesses with the bonds half made, and refined the lowest, which it also tried at 24 other places. Another learned potential climbed from 32 copies of the lowest tops. DFT tried 3 of the lowest paths, and a lower one may exist. Moves between sites and conformers are taken to be faster than the step. One calculator jumped between all these structures, which is the likely cause of any warning on its trajectory's energy.", "known_errors": ["Against 15 barriers of small molecules on Ru, Rh, Ir and NiAl, derived from measurements (three are those of functionals that match molecular beams, one of them RPBE), the mean absolute error was 0.41 eV (46% of the mean size) in rev-vdW-DF2, 0.50 (55%) in r²SCAN+rVV10, 0.35 (39%) in optB88-vdW and 0.16 (18%) in RPBE. On average rev-vdW-DF2 put the 7 from the gas 0.56 eV (77%) too low, the 5 splittings on the surface 0.29 eV (31%) too low and the 3 recombinations 0.28 eV (22%) too high. In rev-vdW-DF2, 29 differences between them of over 0.2 eV (0.87 on average) were 58% off, and 86% had the right sign. So rev-vdW-DF2 missed our pass mark (0.2 eV and 25%, with differences under 50% off and 85% right in sign). RPBE met it. Trends between faces are barely tested. No measured case had a halogen, a precursor or a large ligand, or was on Mo or a silicide.", "A random 162 steps were searched again on PET-MAD alone, about three times as hard and from another seed. In rev-vdW-DF2 its top was over 0.1 eV lower (about 14% of a typical barrier) in 24, and that much higher in 11. Only 10 of the lower ones were converged saddles that lead to the products, and those were at most 0.5 eV lower.", "As a test of the program alone, VASP made r²SCAN+rVV10 single points on the same structures for 1099 steps of smaller fragments without spin. Its barriers differed from our DFT code's by a mean 0.004 eV (0.6% of their mean size), and by at most 0.03."], "outcome": "The top is a saddle that was converged on DFT's forces, with a negative curvature along its mode. DFT relaxations from its two sides gave the structures before and after it. Those could stop at 0.05 eV/Å, so either may be a shelf and no true minimum.", "top_above_the_reactants_eV": {"rev-vdW-DF2": 0.36, "r²SCAN+rVV10": 0.32, "optB88-vdW": 0.46, "RPBE": 0.31, "range": "0.15 eV, 41% of their mean size (0.14 eV without RPBE)"}, "reaction_energy_eV": {"rev-vdW-DF2": -0.28, "r²SCAN+rVV10": -0.37, "optB88-vdW": -0.19, "RPBE": -0.32, "range": "0.18 eV, 62% of their mean size (0.18 eV without RPBE)", "signs": "agree"}, "rates": {"about": "By transition-state theory, at kT/h over the highest in free energy of the top and the two sides, with no tunnelling, diffusion or count of equivalent paths. Where two fragments meet, a constant is per site, and is to be multiplied by both coverages. The adsorbate's atoms vibrate harmonically on a rigid slab, with imaginary modes and those under 50 cm⁻¹ raised to that, which understates the entropy of what is loosely bound.", "°C": [200, 300, 400], "forward": {"rev-vdW-DF2_zero_point_change_to_the_top_eV": -0.15, "rev-vdW-DF2_prefactor_over_the_top_at_300_°C_per_s": "8.6e+12", "log10_rate_constant_per_s": {"rev-vdW-DF2": [10.6, 11.1, 11.4], "r²SCAN+rVV10": [11.0, 11.4, 11.7], "optB88-vdW": [9.6, 10.2, 10.7], "RPBE": [11.2, 11.5, 11.8], "range": [1.6, 1.3, 1.1], "range_without_RPBE": [1.4, 1.2, 1.0]}}, "backward": {"rev-vdW-DF2_zero_point_change_to_the_top_eV": 0.01, "rev-vdW-DF2_prefactor_over_the_top_at_300_°C_per_s": "8.9e+12", "log10_rate_constant_per_s": {"rev-vdW-DF2": [6.0, 7.2, 8.1], "r²SCAN+rVV10": [5.4, 6.8, 7.7], "optB88-vdW": [6.0, 7.2, 8.1], "RPBE": [6.1, 7.3, 8.2], "range": [0.7, 0.5, 0.5], "range_without_RPBE": [0.6, 0.4, 0.4]}}}, "in_rev-vdW-DF2": {"apart": {"CH2CH2CCCHCHC*": "C to 3 Ir; C to 1 Ir (×3); C to 2 Ir (×2)", "CHCH2CCCHCHC*": "C to 3 Ir; C to 1 Ir (×2); C to 2 Ir (×3)", "H*": "H to 2 Ir"}, "along_the_path": {"before": {"eV_against_the_top_on_the_structures_mesh": -0.22, "parting_C11–H13_Å": 1.16, "bonded": "C to 3 Ir; C to 1 Ir (×2); C to 2 Ir (×3); H to 1 Ir"}, "top": {"eV_against_the_top_on_the_structures_mesh": 0.0, "parting_C11–H13_Å": 1.56, "bonded": "C to 3 Ir; C to 1 Ir (×2); C to 2 Ir (×3); H to 1 Ir"}, "after": {"eV_against_the_top_on_the_structures_mesh": -0.62, "parting_C11–H13_Å": 2.86, "bonded": "C to 3 Ir; C to 1 Ir (×2); C to 2 Ir (×3); H to 2 Ir"}}, "at_the_top": {"bonds_to_the_slab_Å": {"C1–Ir(s)": [1.99, 2.02, 2.08], "C2–Ir(s)": [2.4], "C4–Ir(s)": [2.19], "C6–Ir(s)": [2.07, 2.17], "C7–Ir(s)": [2.07, 2.1], "C11–Ir(s)": [2.09, 2.18], "H13–Ir(s)": [1.66]}, "own_bonds_Å": {"C1–C2": 1.46, "C2–C4": 1.47, "C4–C6": 1.45, "C6–C7": 1.44, "C7–C8": 1.53, "C8–C11": 1.54}, "bader_charge_e": -0.8, "bader_charges_e": {"C1": -0.34, "C2": -0.06, "C4": -0.07, "C6": -0.19, "C7": -0.19, "C8": 0.07, "C11": -0.24}, "work_function_eV": {"clean": 5.53, "with_it": 4.56}, "d_band_centre_of_the_bonded_atoms_when_clean_eV": -2.07, "largest_move_of_a_slab_atom_Å": 0.22, "wavenumbers_cm-1": "813i 184 208 270 289 320 366 416 427 435 486 494 524 544 585 653 680 777 835 873 885 933 951 982 1065 1103 1107 1162 1214 1231 1269 1364 1386 1920 2906 2957 2999 3030 3053", "structure_Å": "C1 0.00 0.00 0.14; C2 -0.57 -0.69 1.30; H3 -1.03 -0.10 2.10; C4 0.23 -1.87 1.64; H5 0.20 -2.30 2.65; C6 1.27 -2.19 0.70; C7 2.42 -3.06 0.69; C8 3.23 -3.66 1.84; H9 2.85 -3.33 2.83; H10 4.30 -3.39 1.78; C11 2.93 -5.15 1.61; H12 2.53 -5.70 2.48; H13 4.31 -5.89 1.59; Ir(s) 1.03 -1.27 -1.14; Ir(s) -1.17 0.44 -1.40; Ir(s) 1.31 1.36 -0.58; Ir(s) -2.52 -1.34 0.07; Ir(s) -0.55 -3.19 0.08; Ir(s) 3.13 -2.99 -1.25; Ir(s) 1.60 -4.88 0.03; Ir(s) 3.82 -6.47 0.11"}}, "run_times": ["a search for a fragment's poses with the learned potential PET-MAD (85 atoms): 1,144 s on 16 vCPUs (Intel Xeon).", "a search for a step's saddles with the learned potential PET-MAD (85 atoms): 586 s on 16 vCPUs (Intel Xeon).", "rev-vdW-DF2 search for a saddle and its ends in our DFT code, with the learned potential PET-MAD choosing the steps (85 atoms): 3,915 s on 16 vCPUs (Intel Xeon).", "rev-vdW-DF2 relaxation of a slab in our DFT code (72 atoms): 37 s on 16 vCPUs (AMD EPYC).", "rev-vdW-DF2 single point on a slab in our DFT code, with a search for lower electronic states, 3 runs (72 to 85 atoms): 23 to 388 s each on 16 vCPUs (AMD EPYC).", "r²SCAN+rVV10 single point on a slab in our DFT code, with a search for lower electronic states, 2 runs (72 to 85 atoms): 120 to 195 s each on 16 vCPUs (AMD EPYC).", "optB88-vdW single point on a slab in our DFT code, with a search for lower electronic states, 2 runs (72 to 85 atoms): 48 to 53 s each on 16 vCPUs (AMD EPYC).", "RPBE single point on a slab in our DFT code, with a search for lower electronic states, 2 runs (72 to 85 atoms): 37 to 130 s each on 16 vCPUs (AMD EPYC, Intel Xeon).", "searches for saddles and their ends with a learned potential, and not DFT (85 atoms): 17 s on one shared H100.", "rev-vdW-DF2 force constants of an adsorbate by finite differences in our DFT code, 3 runs (85 atoms): 382 to 563 s each on 16 vCPUs (AMD EPYC)."]}